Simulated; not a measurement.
{"subject": "2H-MoTe₂ with Re on 2% of the Mo sites (2.6×10²⁰ cm⁻³)", "series": ["Dopants on 2% of the Mo sites of 2H-MoTe₂ (2.6×10²⁰ cm⁻³)", "Re on Mo in 2H-MoTe₂"], "host": {"name": "2H-MoTe₂", "space_group": "P6_3/mmc", "conventional_vectors_ang": {"a": [3.542, 0.0, 0.0], "b": [-1.771, 3.068, 0.0], "c": [0.0, 0.0, 14.181]}, "about": "Its lattice was relaxed beforehand in our DFT code, with r²SCAN+rVV10. It's the bulk layered crystal, and not a monolayer. Where the cell has several layers, only one holds a dopant.", "conduction_edge_at": "0.58 of the way from Γ to K", "valence_edge_at": "Γ"}, "cell": {"about": "One neutral dopant in a periodic cell with the undoped lattice, so the dopants form an ordered array, all of them substitutional, with no pairs, clusters or compensating defects. It doesn't show whether so much can be dissolved, or how much of it would be active in a real sample. In particular, one neutral dopant can't form a negative DX centre by taking another's electron.", "formula": "Mo49Te100Re", "nearest_dopants_apart_ang": 14.2, "vectors_ang": [[0.0, 0.0, -14.181], [8.856, -15.338, 0.0], [-8.856, -15.338, 0.0]]}, "structure": {"method": "r²SCAN+rVV10 in VASP 6.6.1 (our patched build), on a k-mesh of 3×3×3, through Γ, with our own optimiser. PBEsol first relaxed 6 starts with no symmetry in a cell of 72 atoms: the dopant on its site, with its neighbours moved out or in, with a bond broken in either of two ways, and shaken. r²SCAN+rVV10 then relaxed the lowest few there, each with the symmetry that it nearly had, and the best once more with no symmetry and a bond stretched. The lowest, and up to three others that might be lower at this concentration, were then relaxed in this cell. A form with less symmetry is taken only if it's lower by about 0.03 eV. In r²SCAN+rVV10, a dopant whose valence differs from the replaced atom's began with a moment, and unless one is given lost it, or was lower without it. A hybrid's own relaxation, which wasn't run, might trap a carrier that this leaves free.", "site": "Mo site, beside 6 Te", "point_group": "mm2", "keeps_the_site's_symmetry": false, "dopant's_move_ang": 0.19, "bonds_ang": ["Te 2.655", "Te 2.655", "Te 2.715", "Te 2.715", "Te 2.715", "Te 2.715"], "moment_bohr_magnetons": 1.0, "the_replaced_atom's_bonds_ang": ["Te 2.722", "Te 2.722", "Te 2.722", "Te 2.722", "Te 2.722", "Te 2.722"], "atoms_near_the_dopant_ang": ["Re 0.000 0.000 0.000", "Te 0.000 1.916 1.839", "Te 0.000 1.916 -1.838", "Te -1.711 -1.217 1.721", "Te -1.711 -1.217 -1.721", "Te 1.711 -1.217 1.721", "Te 1.711 -1.217 -1.721", "Mo 1.750 2.884 0.000", "Mo -1.750 2.884 0.000", "Mo 3.545 -0.173 0.000", "Mo -3.545 -0.173 0.000", "Mo -1.778 -3.359 0.000", "Mo 1.778 -3.359 0.000"], "other_forms": [{"energy_over_it_eV": 0.08, "site": "Mo site, beside 6 Te", "point_group": "-6m2", "keeps_the_site's_symmetry": true, "dopant's_move_ang": 0.0, "bonds_ang": ["Te 2.693", "Te 2.693", "Te 2.693", "Te 2.693", "Te 2.693", "Te 2.693"], "moment_bohr_magnetons": 0.6}], "notes": ["Another site or form lies close, and the other methods might prefer it."]}, "lattice_strain": {"method": "r²SCAN+rVV10 in VASP 6.6.1 (our patched build): the doped cell's stress, less the undoped cell's and corrected for the plane waves' cutoff and the forces left on its atoms, over the host's stiffness. This is the strain that would free the cell, to first order, averaged over the dopant's orientations. It includes the free carriers' own effect. The bands below are at the undoped lattice, and the gap's further change is the undoped host's under this strain, in r²SCAN+rVV10.", "known_error": "Against measured lattices, for 17 dopants in Si, Ge, diamond, GaAs, GaSb and two oxides, the median error in the strain over the dopants' density was 0.25 Å³, or 9%, with every sign right, which passed our check. In those oxides, Nb's in SrTiO₃ was 1% too large, and Sn's in In₂O₃ 37% too small. It has no layered host.", "mean_linear_strain_percent": 0.006, "by_axis_percent": {"across c": 0.027, "along c": -0.037}, "linear_strain_over_the_dopants'_density_ang3": 0.22, "gap's_further_change_eV": -0.003}, "bands": {"method": "Each method is a self-consistent run in VASP 6.6.1 (our patched build) on the structure above, with a Gaussian smearing of 0.08 eV and no spin–orbit coupling. Our own script unfolds its orbitals by projecting them on the host's Bloch states. A doped cell's band edge is where most of the weight of the host's edge state has gone, so the dopant's own states may lie in the gap beyond it. Where the dopant splits degenerate states, an edge or valley is the mean of those that fold onto one k-point of the cell. Changes are from the same cell with no dopant, and an edge's own shift is against the mean potential at the cores of the host's atoms beyond the dopant's neighbours. A share on an atom is that of the weight within all the atoms' spheres. Carriers count as free where over half of their orbital (or 35%, if that gives a whole number of them) lies on the host's few states nearest the edge, or nearly all on its nearest dozen, and the edge itself holds some. Two filled orbitals that share one such state evenly count as one. The plane waves reach 330 eV, with the PAW files Mo_sv, Re_pv and Te_GW. The array folds host states near the conduction edge onto each other, and the dopant's self-consistent potential mixes them. The scattering potential is the root-mean-square matrix element between those that first become nearly level, about 0.00 eV from the edge and 0.71 Å⁻¹ apart, times the cell's volume. Where a second band is nearly level at the same wavevector, the mean includes the element with it too, which may be zero by symmetry. In the Born approximation the rate of scattering between them goes as its square. It isn't a mobility, and says nothing of scattering between other states. It's left out where the dopant mixes them strongly with further levels. Levels are from the doped cell's valence edge, and their ranges are over the k-points that were run. The dopant's own are the states with over a quarter of their weight on it, within the energies that were looked at.", "known_error": "Which of a dopant's carriers are bound, and its own levels, weren't checked against measurements, and one dopant in a cell can't be a mixture of charge states. Mo on 6.25% of In₂O₃'s In sites has no free electrons here in HSE06, though measured Mo-doped films have 2 to 5×10²⁰ cm⁻³. In our tests on F in ZnO and Al in Si, a cutoff of 620 eV with finer grids moved the meta-GGAs' change of gap, Fermi level and mass by at most 1%. For Al in 54 atoms of Si, a finer k-mesh moved HSE06's by 3%, 1% and under 1%. The array's shape matters. For 147 dopants in two shapes of cell, scaled to one concentration, r²SCAN's change of gap differed by a median of 0.012 eV (28% of it), and for one in ten by over 0.04 eV, or more than its own size. ", "r²SCAN, a meta-GGA": {"k_mesh": "3×3×3, through Γ", "spin": "It was started with a moment, and the array's moments are all parallel. An edge's level is the two spins' mean.", "outcome": "It gives no free carriers.", "moment_bohr_magnetons": {"cell": 1.0, "in_the_dopant's_sphere": 0.48, "in_its_neighbours'": 0.01}, "undoped_gap_eV": 0.879, "gap_change_eV": 0.008, "conduction_edge": {"shift_eV": -0.003, "weight_kept_percent": 94, "on_the_dopant_percent": 1.9, "minority_spin_over_majority_eV": -0.004}, "valence_edge": {"shift_eV": -0.011, "weight_kept_percent": 99, "on_the_dopant_percent": 1.6, "minority_spin_over_majority_eV": 0.015}, "gap_between_the_cell's_filled_and_empty_bands_at_the_k_points_run_eV": 0.314, "next_valleys": [{"band": "conduction", "at": "K", "from_the_edge_when_undoped_eV": 0.138, "change_eV": -0.014}, {"band": "valence", "at": "K", "from_the_edge_when_undoped_eV": 0.071, "change_eV": -0.006}], "conduction_band_at_the_level_that_one_electron_for_each_dopant_would_reach": {"slope_over_the_undoped_band's": 0.97, "at_each_pair_of_k_points": [0.96, 0.97], "with_only_the_seven_nearest_put_down_to_the_array": 0.94, "with_the_array's_own_slowing": 0.9, "weight_kept_percent": 94, "on_the_dopant_percent": 2.3, "mostly_in_its_shell": "d", "on_the_replaced_atom_when_undoped_percent": 1.6}, "impurity_bands_in_the_gap": [{"spin": "majority", "mean_eV": 0.52, "range_eV": [0.48, 0.53], "filled_percent": 100, "on_the_dopant_percent": 25, "on_its_neighbours_percent": 10, "can_hold_electrons": 1}], "energies_looked_at_eV": [-1.2, 1.6], "notes": ["The cell's own gap is narrower than that between these edges, since other states lie between them."]}, "TASK, a meta-GGA made for band gaps": {"k_mesh": "3×3×3, through Γ", "spin": "It was started with a moment, and the array's moments are all parallel. An edge's level is the two spins' mean.", "outcome": "It gives no free carriers.", "moment_bohr_magnetons": {"cell": 1.0, "in_the_dopant's_sphere": 0.6, "in_its_neighbours'": -0.05}, "undoped_gap_eV": 1.086, "gap_change_eV": 0.004, "conduction_edge": {"shift_eV": -0.007, "weight_kept_percent": 93, "on_the_dopant_percent": 2.4, "minority_spin_over_majority_eV": 0.003}, "valence_edge": {"shift_eV": -0.011, "weight_kept_percent": 99, "on_the_dopant_percent": 2.3, "minority_spin_over_majority_eV": 0.016}, "gap_between_the_cell's_filled_and_empty_bands_at_the_k_points_run_eV": 0.451, "next_valleys": [{"band": "conduction", "at": "K", "from_the_edge_when_undoped_eV": 0.026, "change_eV": -0.007}, {"band": "valence", "at": "K", "from_the_edge_when_undoped_eV": 0.038, "change_eV": -0.006}], "scattering_potential_for_electrons_eV_ang3": 30.0, "impurity_bands_in_the_gap": [{"spin": "majority", "mean_eV": 0.58, "range_eV": [0.56, 0.6], "filled_percent": 100, "on_the_dopant_percent": 26, "on_its_neighbours_percent": 10, "can_hold_electrons": 1}], "energies_looked_at_eV": [-1.2, 1.8], "notes": ["The cell's own gap is narrower than that between these edges, since other states lie between them."]}, "LAK, a meta-GGA made for gaps and bonding": {"k_mesh": "3×3×3, through Γ", "spin": "It was started with a moment, and the array's moments are all parallel. An edge's level is the two spins' mean.", "outcome": "It gives no free carriers.", "moment_bohr_magnetons": {"cell": 1.0, "in_the_dopant's_sphere": 0.71, "in_its_neighbours'": -0.05}, "undoped_gap_eV": 0.942, "gap_change_eV": 0.009, "conduction_edge": {"shift_eV": -0.002, "weight_kept_percent": 95, "on_the_dopant_percent": 1.6, "minority_spin_over_majority_eV": 0.0}, "valence_edge": {"shift_eV": -0.011, "weight_kept_percent": 98, "on_the_dopant_percent": 2.9, "minority_spin_over_majority_eV": 0.018}, "gap_between_the_cell's_filled_and_empty_bands_at_the_k_points_run_eV": 0.495, "next_valleys": [{"band": "conduction", "at": "K", "from_the_edge_when_undoped_eV": 0.171, "change_eV": -0.016}, {"band": "valence", "at": "K", "from_the_edge_when_undoped_eV": 0.025, "change_eV": -0.005}], "conduction_band_at_the_level_that_one_electron_for_each_dopant_would_reach": {"slope_over_the_undoped_band's": 0.98, "at_each_pair_of_k_points": [0.97, 1.0], "with_only_the_seven_nearest_put_down_to_the_array": 0.96, "with_the_array's_own_slowing": 0.93, "weight_kept_percent": 96, "on_the_dopant_percent": 1.7, "mostly_in_its_shell": "d", "on_the_replaced_atom_when_undoped_percent": 1.5}, "scattering_potential_for_electrons_eV_ang3": 27.0, "impurity_bands_in_the_gap": [{"spin": "majority", "mean_eV": 0.41, "range_eV": [0.38, 0.43], "filled_percent": 100, "on_the_dopant_percent": 21, "on_its_neighbours_percent": 10, "can_hold_electrons": 1}], "energies_looked_at_eV": [-1.2, 1.7], "notes": ["The cell's own gap is narrower than that between these edges, since other states lie between them."]}, "no_result": {"HSE06": "It wasn't run in this cell."}, "agreement": "The methods agree on the number of free carriers. At the undoped lattice the gap changes by no more than 0.01 eV in r²SCAN, TASK and LAK."}, "run_times": ["PBEsol relaxation of a doped cell in VASP, 8 runs (72 atoms): 581 to 2,420 s each on 16 vCPUs (AMD EPYC, Intel Xeon).", "r²SCAN+rVV10 relaxation of a doped cell in VASP, 8 runs (72 to 150 atoms): 1,689 to 16,792 s each on 32 vCPUs (AMD EPYC, Intel Xeon).", "r²SCAN bands of the doped cell in VASP (150 atoms): 12,829 s on 32 vCPUs (Intel Xeon).", "r²SCAN bands of the undoped cell in VASP (150 atoms): 2,383 s on 32 vCPUs (AMD EPYC).", "TASK bands of the doped cell in VASP (150 atoms): 9,519 s on 32 vCPUs (AMD EPYC).", "TASK bands of the undoped cell in VASP (150 atoms): 3,331 s on 32 vCPUs (Intel Xeon).", "LAK bands of the doped cell in VASP (150 atoms): 9,508 s on 32 vCPUs (AMD EPYC).", "LAK bands of the undoped cell in VASP (150 atoms): 3,112 s on 32 vCPUs (Intel Xeon).", "r²SCAN+rVV10 stress of the doped cell in VASP (150 atoms): 21,667 s on 32 vCPUs (AMD EPYC).", "r²SCAN+rVV10 stress of the undoped cell in VASP (150 atoms): 5,541 s on 32 vCPUs (AMD EPYC)."]}